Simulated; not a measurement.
{"formula": "Y2Mg3In3", "space_group": "Pmmm", "property": "Bader charges", "method": {"name": "r²SCAN, with Bader's analysis of the density", "program": "our DFT code", "known_error": "In our tests on over 100 crystals, our DFT code's and VASP's mean charges of an element differed by 0.01 e in the median, and by about 0.3 e at most, in perchlorates, where our DFT code's match a calculation with all the electrons."}, "notes": ["Sites are numbered by element in the order of the structure's list, and are given only where an element's atoms differ by 0.05 e or more.", "A Bader charge is not an oxidation state: in a salt it's usually smaller, and in an alloy it also counts how the atoms share the space.", "Our own script averages the atoms' charges, and gives any maximum of the density on a bond between two like atoms of a non-metal or metalloid to those atoms.", "Electrons between the atoms, as in an electride, count as an atom's unless the density has a maximum there."], "structure": {"cell": {"a": 4.59, "b": 4.679, "c": 8.991}, "sites": [["Y", "2q", 0, 0, 0.2531], ["Mg", "1e", 0, 0.5, 0], ["Mg", "2t", 0.5, 0.5, 0.2494], ["In", "1b", 0.5, 0, 0], ["In", "1d", 0.5, 0, 0.5], ["In", "1g", 0, 0.5, 0.5]], "relaxed_in": "r²SCAN", "starting_structure": "a calculated one from the Alexandria database"}, "values": {"mean_charges_e": {"Y": 1.32, "Mg": 0.85, "In": -1.73}, "charges_of_unlike_sites_e": {"Mg1": 0.52, "Mg2": 1.02, "In1": -2.47, "In2": -1.37, "In3": -1.36}, "mean_basin_volumes_Å3": {"Y": 18.8, "Mg": 13.4, "In": 38.4}}, "ground_state": {"method": "r²SCAN", "program": "our DFT code", "energy_above_hull_meV_per_atom": 24, "magnetic_order": "none"}, "run_times": {"this_property": ["Our DFT code, r²SCAN single point with Bader charges (8 atoms, 448 k-points): 29 s on 4 vCPUs (AMD EPYC)."]}}